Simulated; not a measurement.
{"formula": "K2SiF6", "space_group": "P6_3mc", "property": "second-order optical susceptibility", "method": {"name": "r²SCAN perturbation theory to third order, for the electrons at low frequency with the ions held", "program": "The DFT code, with our own scripts for the figures over directions", "known_error": "In our tests on 17 crystals with gaps over 1.5 eV in r²SCAN, a main entry was typically 15% from the one measured with infrared light and at worst 3 times it, in NaNO₂, and small entries were far rougher."}, "notes": ["The response has local fields but no excitons, and keeps r²SCAN's own gap, which is about 8.6 eV on its k-mesh, though a mesh can miss the band edges.", "d is half of χ⁽²⁾, in Voigt's notation with x along a and z along c. Symmetry, and Kleinman's at low frequency, gives the entries that aren't listed, and all change sign in the inverted crystal.", "A powder's d is Kurtz and Perry's root mean square over orientations, which ignores phase matching. The largest d is a size, without its sign.", "Miller's ratio is the powder's d over the cube of the mean linear susceptibility.", "The remaining notes are on the crystal's structure and ground state.", "The gap of a halide in r²SCAN is typically 25 to 35% too narrow, by our tests."], "structure": {"cell": {"a": 5.596, "c": 9.142}, "sites": [["K", "2a", 0, 0, 0], ["K", "2b", "1/3", "2/3", 0.2214], ["Si", "2b", "1/3", "2/3", 0.8393], ["F", "6c", 0.1887, 0.8113, 0.7351], ["F", "6c", 0.4756, 0.5244, 0.9479]], "relaxed_in": "r²SCAN", "starting_structure": "a measured one from the Crystallography Open Database"}, "values": {"powder_d_pm_per_V": 0.05, "largest_d_with_pump_and_harmonic_polarised_alike_pm_per_V": 0.05, "light_polarised_for_that_d": "along c", "d_pm_per_V": {"d33": -0.05, "d31": 0.05}, "refractive_indices_for_light_polarised": {"across c": 1.386, "along c": 1.379}, "miller_ratio_pm_per_V": 0.064}, "measured": ["Measured on K2SiF6 (Fm-3m): refractive index 1.34 (at 589 nm).", "Measured on K2SiF6 (I1_1 type, Fm-3m): refractive index 1.3391 (at 589 nm).", "Measured on K2SiF6 (hieratite, cubic, Fm-3m): refractive index 1.339 (at 589 nm).", "Measured on K2SiF6 (hieratite, Fm-3m): refractive index 1.34 (at 589 nm)."], "ground_state": {"method": "r²SCAN", "program": "dft", "energy_above_hull_meV_per_atom": 0, "magnetic_order": "none"}, "run_times": {"this_property": ["r²SCAN DFPT Raman tensors and χ⁽²⁾ with their ground state (18 atoms, 18 k-points, 48-point k-mesh for the density and further k-points of its own for the field's response): 27 s on 16 vCPUs (AMD EPYC)."]}}